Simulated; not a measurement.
{"defect": "a dangling bond on Si, backed by two Si and one O", "passivant": "Cl", "place": "0.4 Å into the Si from interface 4, the lower (001) face of Si under SiO₂", "stack": "La-doped HfO₂/SiO₂ on Si(001)", "series": ["one dangling bond's passivants (at H117, a dangling bond on Si, backed by two Si and one O) in a stack of La-doped HfO₂/SiO₂ on Si(001), by the passivant"], "model": "The clean cell has 287 atoms and is 10.9 × 10.9 Å in the plane. It repeats 16 Å of Si, 6 Å of amorphous SiO₂, 11 Å of amorphous HfO₂ and 6 Å of amorphous SiO₂, with no vacuum. The cell is a periodic stack of 16 Å of Si(001), at its own r²SCAN lattice in the plane, and 11 Å of amorphous HfO₂, of about 9.0 g/cm³, with 6 Å of amorphous SiO₂ between them on each side. Two La atoms (1.7×10¹⁴ cm⁻²) lie at each interface of the SiO₂ with the HfO₂, as a dipole layer. The channel's two faces have 24 Si–O and 4 Si–H bonds, and 2 Si–Si between their own atoms. The film has just enough oxygen to close every shell. The learned potentials NEP89 and PET-MAD melted the film and cooled it over about 160 ps, with restraints that kept the faces' chosen bonds, the layers and a small dipole, and kept it from crystallising. It was chosen from several such quenches for a clean gap and a weak field in the channel, in r²SCAN. r²SCAN made and undid 24 defects in it, to let it settle, and relaxed its atoms and its period. A real interface has many local structures, and this is only one model.", "method": "Plane-wave PAW DFT in our DFT code, with waves that fade out about a cutoff of 510 eV and end at 561, the one k-point (¼, ¼, ¼) and 0.01 eV of Gaussian smearing. The meta-GGA r²SCAN and the screened hybrid HSE06 each relaxed all the atoms, at a fixed lattice. The learned potential PET-MAD, which knows no charge, relaxed 10 starts of the bare defect and 38 with the passivant, and proposed their forms. Rough neutral single points, and then the relaxed states' orbitals, suggested which charges could be stable with the Fermi level between about -1.6 and 2.7 eV on HSE06's scale below. No charge past ±4 was tried, nor past ±2 in a cell that differs from the clean one only by an O atom or an added H. r²SCAN relaxed the likeliest forms, and any that were built by rule, with the charge +1, 0 or −1 when bare and 0 with the passivant. In each charge that the passivated one held, it also relaxed any new form among the lowest two that another learned potential found from those forms and 32 or more distortions. For the passivated defect that search had two rounds, whose starts and forms are counted together, repeats included. The second had more and other distortions, and handed up to twice as many forms to r²SCAN. HSE06 relaxed the lowest of them, and further starts. Each charge's lowest state was then solved again with a free spin and a search for lower electronic states. A charge counts only if it stays at the defect, and its periodic images are removed by this study's own solution of Komsa and Pasquarello's model for layered dielectrics. The single points are only of the charges that HSE06 holds. So small a cell can't show a shallow level. A layer's band edges are calculated apart, in the same functional on a k-mesh, and lined up by the potential at its inner atoms. They are the bulk material's, and lack a thin layer's confinement, though a monolayer's are those of the lone sheet. A crystal's have r²SCAN's shift from spin–orbit coupling, which nothing else has, and a glass's lie in the tails of its bands. No energy has vibrations or temperature.", "known_errors": "Against 10 measured activation energies of H₂'s reaction with dangling bonds and of the H's loss, with zero-point terms, HSE06 was 0.35 eV off on average (16% of their size). That missed our marks, but beat predicting no change between like cases. The others' mean misses were: HISS 0.36 eV (17%), r²SCAN 0.39 eV (18%). At the Si and Ge of a channel, its barriers counted from H₂ in the gas were on average 0.33 eV too low (21%), and its energies to free an H atom 0.48 eV too high (18%). Some of the measured barriers count from H₂ dissolved in the oxide, which could move that first error by 0.1 eV (6%) either way. Those are all in Si, SiGe, SiC or SiO₂, and no other material's, passivant's or step's energy was checked. r²SCAN's anharmonic X–H stretches were on average 2.6% from 12 measured ones, some of them on free surfaces. That failed our check, as it did no better between like cases than predicting no change. Against 10 measured levels of dangling bonds at Si and SiC under SiO₂, HSE06 was 0.58 eV off on average (28% of the gap). That failed our check, as it did no better between like cases than predicting no change. On Si its +1/0 levels were on average 0.31 eV too low (28%), and its 0/−1 levels 0.13 eV too high (12%). On SiC those of a C adatom over a second-layer C, which may not be the measured centre, were 2.01 eV too high (62%). Against 46 measured levels of main-group defects in bulk crystals, placed in the middle of such stacks' channels, HSE06 gave a value for 43, and was 0.13 eV off on average (7% of the gap). That missed our marks, but beat predicting no change between like cases. Against 24 measured levels of transition metals placed likewise, HSE06 was 0.18 eV off on average (13% of the gap). That passed our check. Against 9 measured levels in insulators, which are less surely assigned, HSE06 gave a value for 7, and was 0.54 eV off on average (8% of the insulator's calculated gap), mostly too low. That missed our marks, but beat predicting no change between like cases. Against 36 measured valence offsets at insulators, HSE06 was 0.73 eV off on average (36% of their size), mostly too low. That missed our marks, but beat predicting no change between like cases. HSE06's isotropic hyperfine couplings were a median of 22% from 9 measured ones. That missed our marks, but beat predicting no change between like cases. A 4×4 k-mesh moved r²SCAN's formation energies of seven defects by up to 0.03 eV (about 1%) in a stack on Si that is 12 Å wide, and a Si vacancy's by 0.18 eV (about 5%) in one of 11 Å. The search for forms had one round unless the method says two, and it can miss a lower one, above all in a glass. After one round, a harder search put some charge over 0.1 eV lower in r²SCAN in 18 of 70 random defects, by 0.55 eV on average (19% of those formation energies) and up to 1.3. After two, a third round did so in 8 of 50 others, by 0.47 eV on average (23% of those formation energies) and up to 1.0. A state with fewer than two unpaired electrons had our DFT code's light search for lower electronic states, and its standard one lowered none of 180 such states. In 139 defects, VASP's r²SCAN levels on the same structures differed by 0.02 eV on average (0.8% of the first layer's HSE06 gap). In 73 cases drawn at random, a wider search from another seed found a passivated form over 0.1 eV lower in r²SCAN for 21, by up to 3.44 eV (74% of its binding energy). In 69 cases, VASP's r²SCAN binding energy on the same structures differed by 0.03 eV on average (0.5%).", "notes": ["The stack was built round an H atom at this site, so a larger passivant may have less room than one that was there as the insulator grew.", "In each charge the search preferred forms in which the passivant stays as a cap on that atom. One with other bonds can be lower.", "Bare: At a level outside the gap of Si, one of the two charges would in time give its carrier to those bands. It stays at the defect here, since this thin cell's gap is wider or its own atoms hold it.", "With the passivant: No other charge was run, as no form had an orbital at the defect that could take one in that range. This cell can't show a shallow level.", "With the passivant: The defect may have further levels in its own layer's wider gap, since a charge whose orbital lies in the bands of Si can't be kept on it here."], "conventions": "Edges, levels and orbitals count from each functional's own valence edge of Si, where that layer comes nearest to the bare defect. A built-in field makes that edge vary with depth, which moves any energy that changes the charge. A binding energy is what it takes to remove the passivant, and a reaction energy is negative where passivation gives energy off. An energy at an edge or at mid-gap has the Fermi level there in Si, and each defect in its lowest held charge. Atoms keep their numbers in the clean stack, added ones follow those, and z runs across the layers. Each near atom is at its periodic image nearest the defect, so a bond may cross the cell's edge. An IAO charge is an atom's charge in our DFT code's intrinsic atomic orbitals.", "band_edges_eV": {"HSE06": {"Si": {"valence": 0.0, "conduction": 1.13}, "amorphous HfO₂": {"valence": -2.75, "conduction": 2.8}, "amorphous SiO₂": {"valence": -3.7, "conduction": 3.78}}, "HISS": {"Si": {"valence": 0.0, "conduction": 1.41}, "amorphous HfO₂": {"valence": -3.14, "conduction": 3.22}, "amorphous SiO₂": {"valence": -4.2, "conduction": 4.35}}, "TASK": {"Si": {"valence": 0.0, "conduction": 1.0}, "amorphous HfO₂": {"valence": -2.48, "conduction": 2.83}, "amorphous SiO₂": {"valence": -3.46, "conduction": 5.03}}, "r²SCAN": {"Si": {"valence": 0.0, "conduction": 0.76}, "amorphous HfO₂": {"valence": -2.26, "conduction": 2.18}, "amorphous SiO₂": {"valence": -3.11, "conduction": 3.26}}, "G₀W₀ from HSE06, in the bulk crystal, on HSE06's scale, with no like correction to the defect's levels": {"known_error": "G₀W₀'s edges aren't shown to be better than the hybrids'. It has no vertex terms or vibrations, its gap of Si is 1.41 eV, or 26% over the 1.12 measured at room temperature, and a start from r²SCAN made seven crystals' gaps 6 to 15% narrower.", "Si": {"valence": -0.55, "conduction": 0.86}}}, "binding_energy_eV": {"against a free Cl atom": {"with both in charge 0": {"HSE06": 4.35, "HISS": 4.39, "r²SCAN": 4.47}, "at the valence edge": {"HSE06": 4.09, "HISS": 4.01, "r²SCAN": 4.47}, "at mid-gap": {"HSE06": 4.35, "HISS": 4.39, "r²SCAN": 4.47}, "at the conduction edge": {"HSE06": 4.35, "HISS": 4.39, "r²SCAN": 4.47}}}, "reaction_energy_at_mid-gap_eV": {"exchanging atoms with Cl₂ molecules": {"HSE06": -3.05, "HISS": -3.19, "r²SCAN": -3.17}, "from HCl, giving off 1/2 H₂": {"HSE06": -2.07, "HISS": -2.17, "r²SCAN": -2.2}}, "effect on the gap of Si": {"bare, it has a deep level in the gap; with the passivant, it is neutral across the gap": ["HSE06", "HISS"], "bare, it is neutral across the gap; with the passivant, it is neutral across the gap": ["r²SCAN"]}, "lowest_held_charges_as_the_Fermi_level_rises_through_that_gap": {"bare": {"HSE06": ["+1", "0"], "HISS": ["+1", "0"], "TASK": ["0", "−1"], "r²SCAN": ["0"]}, "passivated": {"HSE06": ["0"], "HISS": ["0"], "r²SCAN": ["0"]}}, "charge_transition_levels_eV": {"bare": {"+1/0": {"HSE06": 0.26, "HISS": 0.38, "TASK": -0.22, "r²SCAN": -0.01}, "0/−1": {"HSE06": 1.13, "HISS": 1.51, "TASK": 0.81, "r²SCAN": 0.89}}, "passivated": "No deep level was found."}, "agreement_of_the_functionals": {"spread_of_the_binding_energy_at_mid-gap": "0.12 eV, or 3% of HSE06's binding energy", "all_give_the_reaction_with_the_elements_one_sign": true, "all_give_one_effect_on_the_gap": false}, "bare_at_mid-gap_in_HSE06": [{"charge": "0", "net_spin_moment_mu_B": 1, "atoms": [{"atom": "Si7", "bonds_angstrom": {"O110": 1.658, "Si16": 2.361, "Si15": 2.364}, "bond_angles_degrees": [107.3, 109.0, 112.5], "iao_charge": 0.54, "iao_charge_in_the_clean_stack": 0.69}], "largest_move_of_a_host_atom_angstrom": {"within 5 Å": 0.04, "beyond": 0.01}, "hirshfeld_spins": {"Si7": 0.6}, "hyperfine_couplings_MHz": [{"atom": "Si7", "isotope": "Si-29", "isotropic": -483.0, "principal_values": [-613.7, -419.3, -415.9]}, {"atom": "Si15", "isotope": "Si-29", "isotropic": -41.1, "principal_values": [-55.4, -34.9, -32.9]}, {"atom": "O110", "isotope": "O-17", "isotropic": -36.2, "principal_values": [-51.7, -28.9, -28.1]}, {"atom": "Si16", "isotope": "Si-29", "isotropic": -37.3, "principal_values": [-48.5, -32.6, -30.7]}], "localised_orbitals": [{"eV": -0.2, "spin": "up", "filling": 1.0, "share_on_the_near_atoms": 0.47, "largest_shares": {"Si7": 0.22, "Si16": 0.05, "Si15": 0.04}}, {"eV": -0.15, "spin": "up", "filling": 1.0, "share_on_the_near_atoms": 0.48, "largest_shares": {"Si7": 0.21, "Si15": 0.06, "Si16": 0.03, "Si20": 0.03}}], "included_correction_for_periodic_images_eV": 0.0}], "passivated_in_HSE06": [{"charge": "0", "net_spin_moment_mu_B": 0, "atoms": [{"atom": "Cl288", "bonds_angstrom": {"Si7": 2.045}, "iao_charge": -0.28}, {"atom": "Si7", "bonds_angstrom": {"O110": 1.64, "Cl288": 2.045, "Si16": 2.356, "Si15": 2.366}, "bond_angles_degrees": [105.0, 108.3, 108.8, 108.9, 112.6, 112.8], "iao_charge": 0.86, "iao_charge_in_the_clean_stack": 0.69}], "new_bonds_angstrom": {"Si7–Cl288": 2.05}, "largest_move_of_a_host_atom_angstrom": {"within 5 Å": 0.09, "beyond": 0.05}, "included_correction_for_periodic_images_eV": 0.0, "near_atoms_angstrom": {"Si7": [-0.44, -0.31, 0.87], "Cl288": [0.44, 0.31, -0.87], "O110": [-1.56, -1.42, 0.42], "Si16": [1.18, -1.38, 2.21], "Si15": [-1.54, 1.46, 2.0], "Si2": [-2.58, -2.54, 1.03], "O116": [3.09, -2.19, -0.34], "O118": [2.46, 2.87, -0.52], "Si6": [2.41, -2.9, 0.94], "O143": [0.81, 2.8, -2.69], "O254": [-1.09, 1.45, -3.79], "Si24": [2.6, 0.01, 3.47], "Si223": [1.64, 3.72, -1.65], "Si23": [-0.12, 2.73, 3.43], "Si21": [-0.13, -2.83, 3.53], "Si20": [-2.77, 0.11, 3.59], "O148": [3.88, -0.95, -2.53], "Si183": [-0.13, 2.75, -4.02], "Si12": [-4.1, -1.34, 2.35]}}], "run_times": ["r²SCAN relaxation in our DFT code, 9 runs (286 to 287 atoms): 161 to 1,065 s each on 16 vCPUs (AMD EPYC, Intel Xeon).", "search of the defect's forms with the learned potential PET-MAD, 3 runs (286 to 287 atoms): 184 to 319 s each on 16 vCPUs (AMD EPYC).", "r²SCAN single point with a search for lower states in our DFT code, 5 runs (286 to 287 atoms): 214 to 553 s each on 32 vCPUs (AMD EPYC).", "r²SCAN rough single points on the proposed forms in our DFT code, 2 runs (286 to 287 atoms): 107 to 240 s each on 16 vCPUs (AMD EPYC, Intel Xeon).", "HSE06 relaxation in our DFT code (287 atoms): 473 s on 32 vCPUs (AMD EPYC).", "HSE06 single point with a search for lower states in our DFT code, 4 runs (286 to 287 atoms): 69 to 79 s each on one H200.", "HSE06 relaxation in our DFT code, 3 runs (286 atoms): 23 to 38 s each on one H200.", "HISS single point with a search for lower states in our DFT code, 4 runs (286 to 287 atoms): 90 to 105 s each on one H200.", "TASK single point with a search for lower states in our DFT code, 4 runs (286 to 287 atoms): 188 to 479 s each on 32 vCPUs (AMD EPYC).", "relaxations with a learned potential, and not DFT, 2 runs (287 atoms): 7 to 10 s each on one shared H100.", "HSE06 relaxation in our DFT code (287 atoms): 27 s on one H100.", "HSE06 single point with a search for lower states in our DFT code (287 atoms): 2,304 s on 60 vCPUs (Intel Xeon).", "HISS single point with a search for lower states in our DFT code (287 atoms): 136 s on one H100."]}